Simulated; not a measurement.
{"solid": "W5Si3", "about": "A crystal that was tested as a rival to conductors in their atomic layer deposition. It may be unstable, or no solid at these temperatures. It was relaxed from a database's structure, with no shaking. No other forms were searched, so this needn't be the lowest or the usual one.", "method": "Plane-wave PAW DFT, with no Hubbard U or spin–orbit coupling. rev-vdW-DF2 made the structures, and the other functionals are single points on those. Each energy had a search for lower electronic states, and is extrapolated to no smearing. optB88-vdW is close kin to rev-vdW-DF2, so their agreement shows little, and RPBE has no dispersion, which leaves layered and molecular crystals strained or unbound. Every functional's thermal terms come from rev-vdW-DF2's harmonic phonons (by phonopy), at a fixed volume, with no electronic, magnetic or configurational entropy. Melting, sublimation and other changes of phase are ignored.", "lab_check": "Against 26 measured enthalpies of formation of silicides and aluminides, the mean absolute error was 0.032 eV an atom (5.9% of the mean size) in rev-vdW-DF2, 0.046 (8.6%) in r²SCAN+rVV10, 0.049 (9.1%) in optB88-vdW and 0.026 (4.8%) in RPBE. In rev-vdW-DF2, 226 differences between them of over 0.1 eV an atom (0.29 on average) were 15% off, and 100% had the right sign. So rev-vdW-DF2 met our pass mark (0.07 eV an atom and 15%, with differences under 50% off and 85% right in sign). Other solids weren't checked.", "formation_in_eV_an_atom": {"from": "solid W and solid Si", "static_energy": {"rev-vdW-DF2": -0.136, "r²SCAN+rVV10": -0.166, "optB88-vdW": -0.069, "RPBE": -0.147}, "agreement_on_that": "The methods agree on the sign, and range over 0.10 eV an atom, or 75% of their mean.", "enthalpy_at_298_K": {"rev-vdW-DF2": -0.137, "r²SCAN+rVV10": -0.166, "optB88-vdW": -0.069, "RPBE": -0.148}, "free_energy_at_200_°C": {"rev-vdW-DF2": -0.147, "r²SCAN+rVV10": -0.176, "optB88-vdW": -0.079, "RPBE": -0.158}, "free_energy_at_300_°C": {"rev-vdW-DF2": -0.149, "r²SCAN+rVV10": -0.178, "optB88-vdW": -0.081, "RPBE": -0.16}, "free_energy_at_400_°C": {"rev-vdW-DF2": -0.151, "r²SCAN+rVV10": -0.181, "optB88-vdW": -0.084, "RPBE": -0.162}}, "in_rev-vdW-DF2": {"space_group": "I4/mcm (140)", "volume_in_Å³_an_atom": 14.43, "shortest_distances_in_Å": {"Si–Si": 2.481, "Si–W": 2.535, "W–W": 2.481}, "structure": {"cell": {"a_Å": 7.259, "b_Å": 7.259, "c_Å": 7.259, "alpha": 96.71, "beta": 96.71, "gamma": 140.024}, "fractional_positions": "Si 0.7500 0.7500 0.0000; Si 0.2500 0.2500 0.0000; Si 0.3319 0.8319 0.1639; Si 0.8319 0.6681 0.5000; Si 0.1681 0.3319 0.5000; Si 0.6681 0.1681 0.8361; W 0.7243 0.4248 0.1491; W 0.2757 0.5752 0.8509; W 0.7500 0.2500 0.5000; W 0.2500 0.7500 0.5000; W 0.5752 0.7243 0.2995; W 0.4248 0.2757 0.7005; W 0.7757 0.9248 0.7005; W 0.9248 0.2243 0.1491; W 0.0752 0.7757 0.8509; W 0.2243 0.0752 0.2995"}, "phonons": {"atoms_in_the_supercell": 48, "highest_in_cm⁻¹_with_no_LO–TO_splitting": 451, "zero_point_energy_in_eV_an_atom": 0.039, "entropy_at_298_K_in_J/K_a_mole_of_formula_units": 241.6}}, "run_times": ["rev-vdW-DF2 relaxation of a crystal (16 atoms): 12 s on 16 vCPUs (AMD EPYC).", "rev-vdW-DF2 single point, with a search for lower electronic states (16 atoms): 25 s on 16 vCPUs (AMD EPYC).", "r²SCAN+rVV10 single point, with a search for lower electronic states (16 atoms): 42 s on 16 vCPUs (AMD EPYC).", "optB88-vdW single point, with a search for lower electronic states (16 atoms): 24 s on 16 vCPUs (AMD EPYC).", "RPBE single point, with a search for lower electronic states (16 atoms): 18 s on 16 vCPUs (AMD EPYC).", "rev-vdW-DF2 forces for phonopy's finite displacements, in the DFT code (48 atoms): 105 s on 16 vCPUs (AMD EPYC)."]}